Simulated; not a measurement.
{"formula": "CoNiRh", "space_group": "Imm2", "property": "band gap", "method": {"name": "HSE06, without phonons or spin–orbit coupling", "program": "dft", "known_error": "In our tests HSE06 closed several narrow gaps, of up to 0.3 eV, and an optical one of 0.75 eV. A zero can also be false where the real crystal has a lower symmetry."}, "notes": ["The remaining notes are on the crystal's structure and ground state.", "r²SCAN puts the magnetic metals Cr, Fe and Co too low in energy beside many of their compounds, so one that has been made can seem unstable, most of all where that element is among its competing phases.", "r²SCAN can give a metal moments that are too large, or that the real one lacks, and can choose the wrong order."], "caution": "The crystal's structure or ground state is in some doubt; see the notes after the results.", "structure": {"cell": {"a": 2.593, "b": 3.588, "c": 7.706}, "sites": [["Co", "2a", 0, 0, 0], ["Ni", "2a", 0, 0, 0.3386], ["Rh", "2a", 0, 0, 0.6687]], "relaxed_in": "r²SCAN", "starting_structure": "a calculated one from the Alexandria database"}, "values": {"band_gap_eV": 0.0}, "ground_state": {"method": "r²SCAN", "program": "dft", "energy_above_hull_meV_per_atom": 41, "band_gap_eV": 0.0, "magnetic_order": "ferromagnetic"}, "notes_on_the_results": {"notes": ["Neither spin has a gap at the Fermi level in HSE06.", "The remaining notes are on the crystal's structure and ground state.", "The ground state leaves out spin–orbit coupling, which is strong on Rh, and can change or remove the moments, and with them the order and any gap."]}, "run_times": {"this_property": ["HSE06 single point with band energies (3 atoms, 384 k-points, bands at 10 k-points, spin-polarised): 32 s on 16 vCPUs (AMD EPYC).", "HSE06 single point (3 atoms, 384 k-points, spin-polarised): 27 s on 16 vCPUs (Intel Xeon).", "Together these used 16 vCPU-minutes."]}}